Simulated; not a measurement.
{"formula": "CaMoF6", "space_group": "R-3", "property": "surface energy and band edges", "of": {"face": "(0 1 -1 2)", "termination": "F, with 2 F at 1.41 Å beneath it as cut"}, "method": {"name": "r²SCAN+U (U = 2.7 eV on Mo) on a slab, with HSE06 for the band edges that are marked so", "program": "dft", "known_error": "Magnets with a gap are untested, and on ten faces of other crystals ionisation energies were on average 0.8 eV too low in r²SCAN and 0.4 eV off in HSE06, and up to 1.7 and 1.1 too low. No slab in those tests had a U."}, "notes": ["Those differ slightly, which adds to the error of any difference between the runs, and can by itself fail a check.", "The slab was started in the crystal's magnetic order, and no other was tried at the face.", "The band edges are the crystal's own, and leave out the face's states in the gap.", "The moments are sizes, for each element's outermost atoms, however deep those lie. Each is within a sphere whose radius is about 0.4 of its atom's shortest bond, so a change in that bond at the face changes the value by that alone.", "The cut breaks 6.2 Ca–F (2.25 Å) bonds per nm², for the two new faces together.", "The slab is bare and stoichiometric. A learned potential (PET-OMat) chose its cut and starting positions, from which r²SCAN+U relaxed it, with its middle held. A reconstruction may have been missed.", "The remaining notes are on the crystal's structure and ground state.", "The gap in r²SCAN+U may be too narrow, but a U on Mo or W can also open a gap in a crystal that is really a metal.", "r²SCAN+U can choose the wrong magnetic order, or give one to a crystal that really has none."], "caution": "Some of these results are doubtful; see the notes after them.", "values": {"surface_energy_J_per_m2": 0.3, "ionisation_energy_eV": 7.32, "electron_affinity_eV": 5.41, "ionisation_energy_hse06_eV": 7.37, "electron_affinity_hse06_eV": 5.09, "gap_at_face_eV": 1.52, "filled_surface_states_above_valence_top_eV": 0.39, "tensile_surface_stress_averaged_over_directions_N_per_m": 0.0, "outer_atoms_move_out_from_slab_middle_A": {"F": 0.02}, "moment_within_spheres_of_topmost_atoms_μB": {"Mo": 1.03}, "their_moment_within_spheres_in_the_crystal_μB": {"Mo": 1.13}}, "structure": {"cell": {"a": 5.478, "c": 15.049}, "sites": [["Ca", "3a", 0, 0, 0], ["Mo", "3b", 0, 0, 0.5], ["F", "18f", 0.0274, 0.4022, 0.2448]], "relaxed_in": "r²SCAN+U (U = 2.7 eV on Mo)", "starting_structure": "a calculated one from the Materials Project", "slab": {"atoms": 40, "thickness_A": 20.1, "surface_cell": {"a": 5.48, "b": 5.93, "gamma": 90.0}}}, "ground_state": {"method": "r²SCAN+U", "program": "dft", "energy_above_hull_meV_per_atom": 0, "magnetic_order": "ferromagnetic", "kind_of_order_is_decided_in_this_method": false}, "notes_on_the_results": {"notes": ["Relaxed in a learned potential, the crystal itself gains a little by distorting, which may have lowered this surface energy by up to 0.02 J/m².", "In HSE06 the crystal and the slab may have their open shells in different states, so its band edges are less sure.", "In the slab's middle, the orbitals that have a U started from the crystal's own filling. Near its faces they went on from a thinner slab's, which had started from that too. The free atoms were slightly shaken. Some or all of the outer Mo ions ended in another filling than the crystal's. The outer ions' other fillings weren't searched, and one may lie lower.", "The remaining notes are on the crystal's structure and ground state.", "The magnetic order is undecided, since the lowest states are too close to rank with confidence.", "The gap depends on the order: in r²SCAN+U and on the same k-points, another state, with opposed spins and no net moment, has a gap that is 0.09 eV wider."]}, "run_times": {"this_property": ["The learned potential PET-OMat, first guess at the structure, which DFT may not use (8 atoms): 15 s on 4 vCPUs (Intel Xeon).", "The learned potential PET-OMat, screening and relaxations of candidate slabs, 3 runs (at most 96 atoms): from 2.3 min (1 face) to 11 min (14 faces) on 16 vCPUs, summing to 16 min.", "r²SCAN+U relaxation in a fixed cell, 13 runs (spin-polarised): from 16 s (8 atoms, 96 k-points, 5 steps) to 2.2 min (48 atoms, 6 k-points, cell with vacuum, 11 steps) on 16 vCPUs, summing to 13 min.", "r²SCAN+U single point, 4 runs (8 atoms, spin-polarised): from 14 s (80 k-points) to 31 s (240 k-points) on 4 vCPUs (AMD EPYC), summing to 75 s.", "r²SCAN+U single point, 15 runs (spin-polarised): from 11 s (16 atoms, 72 k-points) to 81 s (48 atoms, 12 k-points, cell with vacuum) on 16 vCPUs, summing to 9.7 min.", "r²SCAN+U single point with band energies, 3 runs (spin-polarised, cell with vacuum): from 84 s (32 atoms, 16 k-points, bands at 38 k-points) to 2.4 min (64 atoms, 12 k-points, bands at 22 k-points) on 16 vCPUs (AMD EPYC), summing to 5.2 min.", "r²SCAN+U single point with band energies (8 atoms, 4×4×4 k-mesh, bands at 1 k-point, spin-polarised): 8 s on 4 vCPUs (AMD EPYC).", "HSE06 single point with band energies (8 atoms, 4×4×4 k-mesh, bands at 1 k-point, spin-polarised): 21 s on 16 vCPUs (AMD EPYC).", "PBEsol+U single point, 2 runs (8 atoms, 25 k-points, spin-polarised): 4 to 6 s each on 4 vCPUs (AMD EPYC).", "PBEsol+U search for the lowest filling of the orbitals (8 atoms, 25 k-points, spin-polarised, light settings): 12 s on 4 vCPUs (AMD EPYC).", "HSE06 single point with band energies (8 atoms, 4×4×4 k-mesh, bands at 1 k-point, spin-polarised): 41 s on 16 vCPUs (AMD EPYC).", "HSE06 single point, 3 runs (spin-polarised, cell with vacuum): from 10 min (24 atoms, 9 k-points) to 53 min (48 atoms, 6 k-points) on 16 vCPUs, summing to 76 min.", "r²SCAN+U single point, 4 runs (spin-polarised, cell with vacuum): from 4.4 min (32 atoms, 16 k-points) to 49 min (40 atoms, 100 k-points) on 16 vCPUs, summing to 89 min.", "Together these used 56 vCPU-hours.", "These runs were for 5 cuts of its faces together."]}}